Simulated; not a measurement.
{"material": "amorphous Ta₀.₇Zr₀.₃O₂.₃₅ on SiGe", "family": "amorphous insulators on silicon, germanium and other cubic channels", "design": {"channel": "SiGe", "host": "Ta", "guest": "Zr", "share": 0.3, "nitrogen": 0}, "what": "one periodic stack of amorphous Ta₀.₇Zr₀.₃O₂.₃₅ and SiGe(001), with two interfaces", "formula": "Ta24Zr10Ge44O96Si44", "method": "A stack is periodic, with two abrupt interfaces on SiGe(001), and has no native oxide, interlayer, hydrogen or fixed charge. The insulator has just enough extra anions to take the electrons of the faces' cut bonds. The channel is an unstrained, ordered cell of eight atoms, and not a random alloy. The insulator was melted and quenched between the faces by the learned potential PET-MAD, with every mass set to 25 u, under restraints that keep the channel whole, its back bonds free of anions, the anions apart and the film unpolarised. Then r²SCAN relaxed it for up to about eight steps at one k-point, with the channel's inner planes held, and lined up the two sides by the potentials at their atoms. The insulator's edges are medians over 6 cells of the glass alone, which PET-MAD quenched and r²SCAN relaxed. They are from PBE0 with 1/ε∞ of exact exchange, in one snapshot of PET-MAD's zero-point and 300 K vibrations. The channel's edges are HSE06's at r²SCAN's lattice, with the valence edge raised as spin–orbit coupling raises r²SCAN's. The code is our DFT code, but for the channel's lattice and spin–orbit shift and the glass's ε∞, which are VASP's.", "check_against_measurements": {"summary": "This method failed its check, against internal photoemission from one group on 12 channels and photoemission from seven groups on silicon. Between channels, a change in the insulator's conduction edge over the channel's valence edge was 0.68 eV off (root mean square), where 0.5 was allowed and predicting no change gives 0.70. A change of insulator was 0.69 eV off for electrons, against 0.64, and 0.87 for holes, against 0.92. Without silica, both were about twice as far off as predicting no change. Against internal photoemission, the conduction edges of insulators other than silica lay 0.5 eV too low on silicon, on average, and 0.5 eV too high on germanium. Barriers for holes were 0.7 eV too high on average, and Al₂O₃'s and HfO₂'s on silicon 0.9 to 2.3 eV too high. Nine of the alloy channels weren't compared, SiGe among them. The channel's gap, which the barrier for electrons subtracts, is unchecked, as are the density, the permittivity and the bonds.", "properties": {}}, "caveats": ["The potential feels no long-range field, and it sets where the ions near the interface end up, and so the interface's dipole. Melting eight pairs again in r²SCAN moved their mean barriers by up to 0.7 eV, and the standard errors leave that out.", "A stack has a gap if r²SCAN gives it over 0.3 eV at its one k-point. The others are averaged in, and the mean is unsound if they are the majority.", "By our own rule, a cell is partly crystallised if its cations' strongest Bragg peak is over half a perfect crystal's. Glassy ones have 0.15 to 0.4 of it, and some lie between.", "The hybrid's gaps of these glasses can miss those of real films by about 2 eV either way. Silica's is 9.9 eV against a measured 8.9 (Afanas'ev and Stesmans, 2000)."], "this_stack": {"electron_barrier_ev": 1.615, "hole_barrier_ev": 3.045, "r2scan_gap_at_one_k_point_ev": 1.018}, "mean_of_all_stacks": {"electron_barrier_ev": 1.213, "hole_barrier_ev": 3.449, "percent_with_a_gap": 100.0}, "partly_crystallised": false, "strongest_bragg_peak_of_the_cations": 0.295, "mean_atom_of_the_channel_faces": {"bonds_to_insulator_anions": 2.125, "bonds_to_insulator_cations": 0.0, "bonds_along_the_face": 0.0, "share_with_under_four_bonds": 0.0}, "largest_force_left_ev_angstrom": 0.268, "quench_ps": 13.8, "structure_from_learned_potential": {"lattice_angstrom": [[11.106, 0.0, 0.0], [0.0, 11.106, 0.0], [0.0, 0.0, 31.219]], "sites_fractional": [["Si", 0.9664, 0.9883, 0.4473], ["Ge", 0.2732, 0.2837, 0.4477], ["Si", 0.0296, 0.5165, 0.4435], ["Ge", 0.222, 0.7487, 0.4421], ["Si", 0.5333, 0.0285, 0.451], ["Ge", 0.716, 0.2636, 0.4452], ["Si", 0.482, 0.489, 0.4383], ["Ge", 0.7761, 0.7628, 0.4465], ["Si", 0.1259, 0.3765, 0.3995], ["Ge", 0.3823, 0.1241, 0.4057], ["Si", 0.1074, 0.8884, 0.4002], ["Ge", 0.3759, 0.6375, 0.4001], ["Si", 0.6088, 0.3796, 0.3932], ["Ge", 0.8702, 0.1373, 0.4043], ["Si", 0.6255, 0.8804, 0.4049], ["Ge", 0.8848, 0.6224, 0.4002], ["Si", 0.0027, 0.2492, 0.3574], ["Ge", 0.2478, 0.0049, 0.3586], ["Si", 0.0027, 0.751, 0.3553], ["Ge", 0.2496, 0.505, 0.3558], ["Si", 0.496, 0.2429, 0.3545], ["Ge", 0.7479, 0.0045, 0.3579], ["Si", 0.5075, 0.7562, 0.3576], ["Ge", 0.7489, 0.5032, 0.3558], ["Si", 0.1223, 0.125, 0.3113], ["Ge", 0.3778, 0.375, 0.3113], ["Si", 0.1223, 0.625, 0.3113], ["Ge", 0.3778, 0.875, 0.3113], ["Si", 0.6223, 0.125, 0.3113], ["Ge", 0.8778, 0.375, 0.3113], ["Si", 0.6223, 0.625, 0.3113], ["Ge", 0.8778, 0.875, 0.3113], ["Si", 0.0027, 0.0, 0.2668], ["Ge", 0.2472, 0.25, 0.2668], ["Si", 0.0027, 0.5, 0.2668], ["Ge", 0.2472, 0.75, 0.2668], ["Si", 0.5027, 0.0, 0.2668], ["Ge", 0.7472, 0.25, 0.2668], ["Si", 0.5027, 0.5, 0.2668], ["Ge", 0.7472, 0.75, 0.2668], ["Si", 0.1223, 0.375, 0.2223], ["Ge", 0.3778, 0.125, 0.2223], ["Si", 0.1223, 0.875, 0.2223], ["Ge", 0.3778, 0.625, 0.2223], ["Si", 0.6223, 0.375, 0.2223], ["Ge", 0.8778, 0.125, 0.2223], ["Si", 0.6223, 0.875, 0.2223], ["Ge", 0.8778, 0.625, 0.2223], ["Si", 0.0027, 0.25, 0.1779], ["Ge", 0.2472, 0.0, 0.1779], ["Si", 0.0027, 0.75, 0.1779], ["Ge", 0.2472, 0.5, 0.1779], ["Si", 0.5027, 0.25, 0.1779], ["Ge", 0.7472, 0.0, 0.1779], ["Si", 0.5027, 0.75, 0.1779], ["Ge", 0.7472, 0.5, 0.1779], ["Si", 0.1223, 0.125, 0.1334], ["Ge", 0.3778, 0.375, 0.1334], ["Si", 0.1223, 0.625, 0.1334], ["Ge", 0.3778, 0.875, 0.1334], ["Si", 0.6223, 0.125, 0.1334], ["Ge", 0.8778, 0.375, 0.1334], ["Si", 0.6223, 0.625, 0.1334], ["Ge", 0.8778, 0.875, 0.1334], ["Si", 0.0047, 0.9968, 0.0892], ["Ge", 0.2494, 0.2471, 0.0885], ["Si", 0.0072, 0.495, 0.0878], ["Ge", 0.2533, 0.7433, 0.0883], ["Si", 0.508, 0.9927, 0.0887], ["Ge", 0.7575, 0.2382, 0.09], ["Si", 0.5055, 0.4983, 0.0887], ["Ge", 0.7512, 0.7425, 0.0874], ["Si", 0.1212, 0.3634, 0.0423], ["Ge", 0.3831, 0.1185, 0.0472], ["Si", 0.1203, 0.865, 0.0471], ["Ge", 0.3851, 0.6214, 0.0422], ["Si", 0.6297, 0.3639, 0.0504], ["Ge", 0.8846, 0.1166, 0.0422], ["Si", 0.6208, 0.8625, 0.0431], ["Ge", 0.886, 0.6192, 0.0425], ["Si", 0.0111, 0.2305, 0.9954], ["Ge", 0.2334, 0.0061, 0.0058], ["Si", 0.0, 0.7548, 0.9991], ["Ge", 0.2314, 0.5126, 0.0008], ["Si", 0.5117, 0.2429, 0.0074], ["Ge", 0.7683, 0.9682, 0.9997], ["Si", 0.5183, 0.7293, 0.9954], ["Ge", 0.777, 0.4573, 0.0056], ["O", 0.9615, 0.056, 0.5808], ["O", 0.5779, 0.3773, 0.8213], ["O", 0.3873, 0.3942, 0.4584], ["Ta", 0.2649, 0.8335, 0.6459], ["O", 0.3473, 0.2281, 0.6961], ["O", 0.6071, 0.6912, 0.6272], ["O", 0.1965, 0.3432, 0.7968], ["O", 0.4083, 0.5696, 0.8107], ["Zr", 0.5926, 0.5591, 0.7933], ["O", 0.3417, 0.4109, 0.8629], ["O", 0.3769, 0.1681, 0.8079], ["O", 0.7774, 0.2225, 0.9003], ["Ta", 0.9514, 0.1536, 0.7152], ["O", 0.8901, 0.3398, 0.9879], ["O", 0.6514, 0.6381, 0.8456], ["O", 0.0359, 0.3057, 0.5575], ["O", 0.0241, 0.177, 0.7686], ["O", 0.8841, 0.8579, 0.9894], ["O", 0.7586, 0.6773, 0.4942], ["O", 0.6053, 0.6338, 0.9734], ["O", 0.6601, 0.7026, 0.7642], ["O", 0.8477, 0.2732, 0.8117], ["O", 0.4014, 0.3995, 0.5682], ["O", 0.1223, 0.1159, 0.9875], ["O", 0.6266, 0.1372, 0.8413], ["Zr", 0.4738, 0.5726, 0.6054], ["O", 0.1741, 0.5615, 0.8611], ["Ta", 0.4748, 0.9621, 0.5567], ["O", 0.9995, 0.3439, 0.8702], ["O", 0.4895, 0.992, 0.9002], ["O", 0.2654, 0.2401, 0.6112], ["Ta", 0.2528, 0.0374, 0.8173], ["O", 0.7459, 0.4529, 0.9493], ["O", 0.1047, 0.7122, 0.7859], ["O", 0.4801, 0.9651, 0.4932], ["O", 0.9972, 0.987, 0.7068], ["O", 0.4511, 0.1405, 0.5518], ["Zr", 0.236, 0.1218, 0.6561], ["Ta", 0.2355, 0.7239, 0.551], ["O", 0.6457, 0.9143, 0.8036], ["Ta", 0.4772, 0.3277, 0.6945], ["O", 0.9878, 0.5017, 0.9299], ["O", 0.2531, 0.9621, 0.9501], ["Ta", 0.7157, 0.2973, 0.8451], ["O", 0.0819, 0.1922, 0.6793], ["O", 0.4667, 0.4465, 0.6542], ["O", 0.0204, 0.0667, 0.4871], ["Zr", 0.6196, 0.1175, 0.915], ["O", 0.2771, 0.2057, 0.9189], ["Ta", 0.356, 0.6024, 0.8686], ["O", 0.8213, 0.8609, 0.857], ["O", 0.8864, 0.8397, 0.7649], ["Zr", 0.3784, 0.3451, 0.9223], ["O", 0.8442, 0.5085, 0.551], ["Ta", 0.8807, 0.4693, 0.7383], ["O", 0.1963, 0.7955, 0.699], ["O", 0.5554, 0.0804, 0.7434], ["O", 0.8197, 0.5587, 0.6868], ["Ta", 0.539, 0.0377, 0.8], ["O", 0.2343, 0.2666, 0.5028], ["O", 0.73, 0.3635, 0.4901], ["Zr", 0.3743, 0.3547, 0.8046], ["O", 0.3379, 0.8772, 0.5735], ["Ta", 0.9633, 0.6144, 0.6632], ["O", 0.6062, 0.5321, 0.5609], ["Ta", 0.0435, 0.2865, 0.8157], ["O", 0.131, 0.1493, 0.8455], ["Ta", 0.7691, 0.7844, 0.8013], ["O", 0.1233, 0.6349, 0.988], ["O", 0.2024, 0.089, 0.5549], ["Zr", 0.9501, 0.9577, 0.6386], ["Ta", 0.0057, 0.474, 0.5519], ["O", 0.8185, 0.8584, 0.6091], ["Ta", 0.8737, 0.8574, 0.9135], ["O", 0.3698, 0.7024, 0.6388], ["O", 0.0061, 0.6973, 0.875], ["O", 0.3481, 0.9764, 0.6609], ["O", 0.4268, 0.764, 0.8663], ["O", 0.1586, 0.9632, 0.7771], ["Ta", 0.0339, 0.6097, 0.8227], ["O", 0.783, 0.7108, 0.9223], ["O", 0.1263, 0.6224, 0.4509], ["Zr", 0.1366, 0.0918, 0.9158], ["O", 0.2583, 0.7155, 0.9117], ["O", 0.3722, 0.6365, 0.5555], ["Ta", 0.332, 0.2569, 0.5564], ["O", 0.9964, 0.9774, 0.9094], ["O", 0.7746, 0.4401, 0.875], ["O", 0.837, 0.0974, 0.6623], ["O", 0.2451, 0.9625, 0.8719], ["O", 0.8894, 0.323, 0.7132], ["O", 0.7328, 0.4672, 0.7634], ["Ta", 0.7008, 0.5238, 0.5141], ["O", 0.0354, 0.5539, 0.7112], ["O", 0.2425, 0.4868, 0.9432], ["O", 0.6255, 0.1374, 0.4635], ["O", 0.4756, 0.5469, 0.9058], ["O", 0.0169, 0.7627, 0.9455], ["Ta", 0.6531, 0.8482, 0.617], ["O", 0.6115, 0.2302, 0.6799], ["Ta", 0.1086, 0.6249, 0.9212], ["O", 0.6661, 0.9215, 0.6767], ["O", 0.5538, 0.9966, 0.6095], ["O", 0.8773, 0.8821, 0.4639], ["O", 0.7498, 0.9753, 0.9399], ["O", 0.8721, 0.641, 0.8088], ["Zr", 0.0617, 0.8421, 0.7386], ["O", 0.1319, 0.9732, 0.6366], ["O", 0.3964, 0.9451, 0.8052], ["O", 0.0055, 0.5299, 0.613], ["O", 0.9918, 0.4579, 0.4886], ["Ta", 0.6851, 0.0781, 0.697], ["O", 0.4465, 0.8122, 0.9606], ["O", 0.5956, 0.8403, 0.5571], ["Zr", 0.6671, 0.5847, 0.91], ["O", 0.1273, 0.5912, 0.5415], ["O", 0.469, 0.4064, 0.7478], ["Ta", 0.3727, 0.873, 0.9096], ["O", 0.5695, 0.5475, 0.473], ["O", 0.5372, 0.2722, 0.9043], ["Ta", 0.8921, 0.3627, 0.9206], ["O", 0.9953, 0.4546, 0.7892], ["O", 0.4266, 0.3432, 0.9852], ["O", 0.5919, 0.1502, 0.9782], ["O", 0.9689, 0.7806, 0.6717], ["O", 0.7921, 0.0972, 0.7415], ["O", 0.232, 0.7989, 0.4961], ["O", 0.0081, 0.2308, 0.9407], ["Ta", 0.0546, 0.1363, 0.5422], ["O", 0.1521, 0.7619, 0.6024]]}, "structure_after_r2scan": {"lattice_angstrom": [[11.106, 0.0, 0.0], [0.0, 11.106, 0.0], [0.0, 0.0, 31.219]], "sites_fractional": [["Si", 0.9683, 0.9921, 0.4496], ["Ge", 0.2597, 0.2721, 0.448], ["Si", 0.0275, 0.5206, 0.443], ["Ge", 0.2222, 0.7487, 0.4433], ["Si", 0.5373, 0.023, 0.4508], ["Ge", 0.71, 0.2658, 0.4468], ["Si", 0.4652, 0.4841, 0.4388], ["Ge", 0.7754, 0.7698, 0.4449], ["Si", 0.12, 0.3742, 0.4002], ["Ge", 0.3795, 0.1201, 0.4077], ["Si", 0.1069, 0.8882, 0.4021], ["Ge", 0.3731, 0.6402, 0.4004], ["Si", 0.603, 0.38, 0.3952], ["Ge", 0.8693, 0.1414, 0.4067], ["Si", 0.6275, 0.882, 0.4032], ["Ge", 0.8822, 0.6257, 0.4005], ["Si", 1.0, 0.2485, 0.3571], ["Ge", 0.2471, 0.0022, 0.3586], ["Si", 0.0027, 0.7518, 0.3555], ["Ge", 0.2479, 0.503, 0.3563], ["Si", 0.494, 0.2415, 0.3554], ["Ge", 0.7507, 0.007, 0.3576], ["Si", 0.5066, 0.7556, 0.357], ["Ge", 0.7463, 0.5016, 0.3564], ["Si", 0.1223, 0.125, 0.3113], ["Ge", 0.3778, 0.375, 0.3113], ["Si", 0.1223, 0.625, 0.3113], ["Ge", 0.3778, 0.875, 0.3113], ["Si", 0.6223, 0.125, 0.3113], ["Ge", 0.8778, 0.375, 0.3113], ["Si", 0.6223, 0.625, 0.3113], ["Ge", 0.8778, 0.875, 0.3113], ["Si", 0.0027, 0.0, 0.2668], ["Ge", 0.2472, 0.25, 0.2668], ["Si", 0.0027, 0.5, 0.2668], ["Ge", 0.2472, 0.75, 0.2668], ["Si", 0.5027, 0.0, 0.2668], ["Ge", 0.7472, 0.25, 0.2668], ["Si", 0.5027, 0.5, 0.2668], ["Ge", 0.7472, 0.75, 0.2668], ["Si", 0.1223, 0.375, 0.2223], ["Ge", 0.3778, 0.125, 0.2223], ["Si", 0.1223, 0.875, 0.2223], ["Ge", 0.3778, 0.625, 0.2223], ["Si", 0.6223, 0.375, 0.2223], ["Ge", 0.8778, 0.125, 0.2223], ["Si", 0.6223, 0.875, 0.2223], ["Ge", 0.8778, 0.625, 0.2223], ["Si", 0.0027, 0.25, 0.1779], ["Ge", 0.2472, 0.0, 0.1779], ["Si", 0.0027, 0.75, 0.1779], ["Ge", 0.2472, 0.5, 0.1779], ["Si", 0.5027, 0.25, 0.1779], ["Ge", 0.7472, 0.0, 0.1779], ["Si", 0.5027, 0.75, 0.1779], ["Ge", 0.7472, 0.5, 0.1779], ["Si", 0.1223, 0.125, 0.1334], ["Ge", 0.3778, 0.375, 0.1334], ["Si", 0.1223, 0.625, 0.1334], ["Ge", 0.3778, 0.875, 0.1334], ["Si", 0.6223, 0.125, 0.1334], ["Ge", 0.8778, 0.375, 0.1334], ["Si", 0.6223, 0.625, 0.1334], ["Ge", 0.8778, 0.875, 0.1334], ["Si", 0.0028, 0.9986, 0.0886], ["Ge", 0.2472, 0.2498, 0.0878], ["Si", 0.0055, 0.4977, 0.0869], ["Ge", 0.2516, 0.7454, 0.0877], ["Si", 0.5048, 0.996, 0.088], ["Ge", 0.7541, 0.2423, 0.0894], ["Si", 0.5026, 0.5015, 0.0882], ["Ge", 0.7499, 0.7447, 0.0867], ["Si", 0.121, 0.3687, 0.0401], ["Ge", 0.3814, 0.1234, 0.0449], ["Si", 0.1197, 0.8682, 0.0453], ["Ge", 0.3832, 0.6253, 0.0399], ["Si", 0.6267, 0.3691, 0.0486], ["Ge", 0.8846, 0.1234, 0.0413], ["Si", 0.619, 0.8664, 0.0418], ["Ge", 0.8866, 0.6248, 0.0403], ["Si", 0.01, 0.2372, 0.9935], ["Ge", 0.2303, 0.0117, 0.0041], ["Si", 0.0028, 0.7591, 0.9956], ["Ge", 0.2296, 0.5188, 0.9975], ["Si", 0.5059, 0.253, 0.0046], ["Ge", 0.7697, 0.9727, 0.0005], ["Si", 0.5147, 0.7368, 0.9935], ["Ge", 0.7765, 0.4621, 0.0047], ["O", 0.9616, 0.0765, 0.5774], ["O", 0.5769, 0.3915, 0.8141], ["O", 0.3641, 0.3917, 0.4558], ["Ta", 0.2652, 0.8644, 0.6481], ["O", 0.2853, 0.2592, 0.6948], ["O", 0.6344, 0.7068, 0.6406], ["O", 0.1992, 0.3512, 0.7948], ["O", 0.4138, 0.5861, 0.8058], ["Zr", 0.5973, 0.5791, 0.7896], ["O", 0.3474, 0.4265, 0.8576], ["O", 0.3798, 0.1826, 0.8063], ["O", 0.7757, 0.2327, 0.898], ["Ta", 0.9337, 0.1948, 0.7096], ["O", 0.8872, 0.3446, 0.985], ["O", 0.6728, 0.6562, 0.8404], ["O", 0.0046, 0.3202, 0.5543], ["O", 0.0181, 0.2035, 0.7622], ["O", 0.8866, 0.8653, 0.9863], ["O", 0.736, 0.6808, 0.4906], ["O", 0.6014, 0.6427, 0.9702], ["O", 0.6591, 0.724, 0.7612], ["O", 0.8408, 0.2914, 0.8096], ["O", 0.419, 0.3863, 0.5424], ["O", 0.1199, 0.1221, 0.9848], ["O", 0.625, 0.1475, 0.8392], ["Zr", 0.4939, 0.6245, 0.6106], ["O", 0.1759, 0.573, 0.8554], ["Ta", 0.47, 0.95, 0.5546], ["O", 0.9928, 0.3496, 0.8674], ["O", 0.489, 0.0012, 0.8993], ["O", 0.3525, 0.2675, 0.6184], ["Ta", 0.2542, 0.056, 0.8154], ["O", 0.7483, 0.4653, 0.9478], ["O", 0.1092, 0.7452, 0.7855], ["O", 0.501, 0.944, 0.4932], ["O", 0.9797, 0.0205, 0.7075], ["O", 0.4444, 0.1232, 0.5427], ["Zr", 0.2202, 0.1512, 0.6467], ["Ta", 0.2265, 0.7293, 0.5553], ["O", 0.6503, 0.9318, 0.7985], ["Ta", 0.4253, 0.3423, 0.6787], ["O", 0.989, 0.5076, 0.9265], ["O", 0.2514, 0.9717, 0.9479], ["Ta", 0.7083, 0.3102, 0.8422], ["O", 0.0431, 0.1978, 0.6617], ["O", 0.4388, 0.4879, 0.6488], ["O", 0.0294, 0.0673, 0.4897], ["Zr", 0.6188, 0.1278, 0.913], ["O", 0.2759, 0.2165, 0.9136], ["Ta", 0.3578, 0.6132, 0.8641], ["O", 0.8145, 0.8705, 0.8569], ["O", 0.888, 0.8679, 0.768], ["Zr", 0.3783, 0.3559, 0.9168], ["O", 0.8306, 0.5346, 0.5501], ["Ta", 0.8807, 0.5164, 0.7383], ["O", 0.2021, 0.8275, 0.7013], ["O", 0.5485, 0.1013, 0.7414], ["O", 0.8379, 0.5995, 0.6854], ["Ta", 0.5371, 0.0518, 0.7972], ["O", 0.2218, 0.2404, 0.5045], ["O", 0.7219, 0.3722, 0.4912], ["Zr", 0.3761, 0.3682, 0.7968], ["O", 0.3175, 0.8934, 0.5723], ["Ta", 0.9844, 0.6484, 0.6608], ["O", 0.5995, 0.5477, 0.5647], ["Ta", 0.0425, 0.3008, 0.8119], ["O", 0.1271, 0.1606, 0.8421], ["Ta", 0.7672, 0.8008, 0.8006], ["O", 0.1224, 0.6431, 0.9832], ["O", 0.1894, 0.1584, 0.5786], ["Zr", 0.9467, 0.9937, 0.6392], ["Ta", 0.9869, 0.493, 0.5515], ["O", 0.811, 0.891, 0.6112], ["Ta", 0.87, 0.8717, 0.9138], ["O", 0.3989, 0.7638, 0.6416], ["O", 0.9946, 0.6946, 0.8696], ["O", 0.337, 0.0172, 0.6584], ["O", 0.4332, 0.7744, 0.8644], ["O", 0.1606, 0.9931, 0.7729], ["Ta", 0.0406, 0.6275, 0.8166], ["O", 0.7825, 0.7221, 0.9212], ["O", 0.1309, 0.619, 0.451], ["Zr", 0.137, 0.1011, 0.9135], ["O", 0.2557, 0.7256, 0.906], ["O", 0.3556, 0.6372, 0.5652], ["Ta", 0.3467, 0.2528, 0.5553], ["O", 0.9957, 0.9851, 0.9062], ["O", 0.7679, 0.4504, 0.8731], ["O", 0.8147, 0.1274, 0.6587], ["O", 0.2467, 0.9753, 0.8694], ["O", 0.9105, 0.3687, 0.7119], ["O", 0.7261, 0.4869, 0.7549], ["Ta", 0.6801, 0.5314, 0.5139], ["O", 0.052, 0.5935, 0.7099], ["O", 0.2416, 0.4975, 0.9391], ["O", 0.6243, 0.1348, 0.4648], ["O", 0.4801, 0.5592, 0.9007], ["O", 0.0138, 0.7683, 0.9413], ["Ta", 0.6513, 0.8665, 0.6236], ["O", 0.5671, 0.2466, 0.6715], ["Ta", 0.1056, 0.6303, 0.9165], ["O", 0.6457, 0.9521, 0.6785], ["O", 0.5585, 0.0086, 0.6023], ["O", 0.8764, 0.8864, 0.4659], ["O", 0.7491, 0.987, 0.9404], ["O", 0.8812, 0.6488, 0.7894], ["Zr", 0.0555, 0.8758, 0.7372], ["O", 0.1257, 0.984, 0.6337], ["O", 0.3973, 0.9584, 0.8035], ["O", 0.0008, 0.5423, 0.6128], ["O", 0.9846, 0.4691, 0.4886], ["Ta", 0.6638, 0.1164, 0.6919], ["O", 0.4403, 0.8188, 0.9587], ["O", 0.5639, 0.8082, 0.5696], ["Zr", 0.6693, 0.5959, 0.9084], ["O", 0.1066, 0.614, 0.5418], ["O", 0.4424, 0.4032, 0.7358], ["Ta", 0.3709, 0.8815, 0.907], ["O", 0.5421, 0.5415, 0.4773], ["O", 0.5389, 0.2848, 0.8999], ["Ta", 0.889, 0.3682, 0.9181], ["O", 0.0056, 0.4688, 0.7871], ["O", 0.4215, 0.3505, 0.9805], ["O", 0.5873, 0.1626, 0.9749], ["O", 0.9709, 0.816, 0.6718], ["O", 0.7732, 0.1622, 0.7348], ["O", 0.2415, 0.7932, 0.498], ["O", 0.0074, 0.2389, 0.9387], ["Ta", 0.0559, 0.1626, 0.5417], ["O", 0.1563, 0.755, 0.6119]]}, "definitions": "The barrier for holes is the channel's valence edge less the insulator's, and that for electrons is the insulator's conduction edge less the channel's. By our own rule, the glass's valence edge passes over one filled level for every 20 anions, which in oxides usually puts it 0.2 to 0.7 eV under the highest, and with nitrogen can put it further. Its conduction edge passes over up to as many empty levels that are spread over fewer than ten atoms.", "run_times": ["r²SCAN and HSE06 on the channel's crystal in our DFT code (8 atoms): 40 s on 16 vCPUs (AMD EPYC).", "melt, quench and vibrations of the glass with PET-MAD, 6 runs (97 atoms): 1,960 to 2,048 s each on 4 vCPUs (AMD EPYC).", "r²SCAN relaxation of the glass in our DFT code, 6 runs (97 atoms): 258 to 1,275 s each on 16 vCPUs (AMD EPYC, Intel Xeon).", "levels of the glass in our DFT code, once with HSE06 and twice with dielectric-dependent PBE0, 6 runs (97 atoms): 197 to 772 s each on 16 vCPUs (AMD EPYC, Intel Xeon).", "melt and quench of the insulator on the channel with PET-MAD, 10 runs (218 atoms): 694 to 1,165 s each on 16 vCPUs (AMD EPYC, Intel Xeon).", "r²SCAN relaxation of the stack in our DFT code, 10 runs (218 atoms): 186 to 633 s each on 16 vCPUs (AMD EPYC, Intel Xeon)."]}